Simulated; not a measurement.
{"formula": "YMg6Zn2", "space_group": "P4/mmm", "property": "optical response and colour of a metal", "method": {"name": "r²SCAN", "program": "dft", "known_error": "In our tests on 21 metals, its reflectance near 633 nm missed the measured one by 4 percentage points in the median, but by 19 to 28 in copper, TiN and AuAl₂, and in an earlier test by 38 in VN."}, "notes": ["The spectrum is that of independent particles, without local fields or spin–orbit coupling. The free electrons' damping isn't calculated, but taken as 0.1 eV. The transitions between bands are smeared by 0.1 eV, and their lifetimes, which would smooth peaks and dips, are left out.", "A reflectance is a flat surface's at normal incidence, and the colour is that of its mirror reflection in daylight. They and ε are means over polarisations. The film is free-standing and has that mean ε, and the sunlight is AM1.5G. The sphere is far smaller than the wavelength, and a value for a range is a mean over photon energy.", "The lowest plasmon is taken as the first energy at which ε₁ rises through zero with an ε₂ under 2, or under 5 if that zero is sharp. The strongest peak of energy loss can lie far higher. Over 8 eV ε₁ often grazes zero, so the plasmon can be many eV wide, and another zero could have counted. Its energy hasn't been tested against measurement."], "structure": {"cell": {"a": 4.332, "c": 10.362}, "sites": [["Y", "1a", 0, 0, 0], ["Mg", "1b", 0, 0, 0.5], ["Mg", "1d", 0.5, 0.5, 0.5], ["Mg", "4i", 0, 0.5, 0.274], ["Zn", "2h", 0.5, 0.5, 0.1141]], "relaxed_in": "r²SCAN", "starting_structure": "a calculated one from the Alexandria database"}, "values": {"unscreened_plasma_energy_of_free_electrons_eV": 5.95, "least_unscreened_plasma_energy_over_polarisations_eV": 5.26, "polarisation_of_plasmon_and_onset": "across c", "lowest_plasmon_eV": 11.7, "interband_onset_eV": null, "reflectance_percent": {"450 nm": 83, "550 nm": 77, "633 nm": 76, "650 nm": 75}, "permittivity_at_633_nm": {"ε1": -21, "ε2": 23}, "interband_ε2": {"0.5 eV": 68, "0.75 eV": 45, "1 eV": 32, "1.25 eV": 37, "1.5 eV": 29, "2 eV": 22, "3 eV": 4.5, "5 eV": 2.4}, "plasmonic_quality_−ε1/ε2_at_633_nm": 0.91, "colour_CIELAB": {"L*": 90, "a*": 1, "b*": -4, "C*": 4}, "sunlight_absorbed_by_an_opaque_piece_percent": 22, "daylight_through_a_10_nm_film_percent": 18, "width_of_hyperbolic_range_eV": 0.0, "absorption_of_a_small_sphere_in_water_um2_per_um3": {"400 to 700 nm": 9.2, "700 to 1350 nm": 3.3}, "mean_interband_ε2_from_800_to_2500_nm": 40}, "ground_state": {"method": "r²SCAN", "program": "dft", "energy_above_hull_meV_per_atom": 36, "magnetic_order": "none"}, "notes_on_the_results": {"notes": ["The free electrons' plasma energy is 5.95 eV (6.3 across c and 5.3 along c). The plasmon is given for light polarised across c, where the crystal conducts best. With the transitions between bands, the lowest plasmon lies at 11.70 eV, where that polarisation's ε₁ rises through zero and ε₂, with the free electrons' part, is 0.19.", "For light polarised across c, the ε₂ of the transitions between bands is already over 1 at 0.3 eV, the lowest energy that is looked at, so no onset is given. A clear window, in which it stays under 1 just above the plasmon, is looked for only where the plasmon lies under 5 eV.", "The absorption of a small sphere of it in water has no strong, clear peak between 0.5 and 5 eV, but rises to 219 μm² per μm³ by 5 eV. The sphere's plasmon needs ε₁ near −3.5 and a small ε₂."]}, "run_times": {"this_property": ["r²SCAN single point with independent-particle optics (9 atoms, 294 k-points, 147-point k-mesh for the optics, 111 bands, k·p interpolation between the k-points): 67 s on 4 vCPUs (AMD EPYC)."]}}